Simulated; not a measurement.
{"formula": "ZrCu2Ge2", "space_group": "I4/mmm", "property": "optical response and colour of a metal", "method": {"name": "r²SCAN", "program": "dft", "known_error": "In our tests on 21 metals, its reflectance near 633 nm missed the measured one by 4 percentage points in the median, but by 19 to 28 in copper, TiN and AuAl₂, and in an earlier test by 38 in VN."}, "notes": ["The spectrum is that of independent particles, without local fields or spin–orbit coupling. The free electrons' damping isn't calculated, but taken as 0.1 eV. The transitions between bands are smeared by 0.1 eV, and their lifetimes, which would smooth peaks and dips, are left out.", "A reflectance is a flat surface's at normal incidence, and the colour is that of its mirror reflection in daylight. They and ε are means over polarisations. The film is free-standing and has that mean ε, and the sunlight is AM1.5G. The sphere is far smaller than the wavelength, and a value for a range is a mean over photon energy.", "r²SCAN puts the filled d bands of Cu too high, so any transitions from them begin too low, in a true metal by some tenths of an eV.", "The lowest plasmon is taken as the first energy at which ε₁ rises through zero with an ε₂ under 2, or under 5 if that zero is sharp. The strongest peak of energy loss can lie far higher. Over 8 eV ε₁ often grazes zero, so the plasmon can be many eV wide, and another zero could have counted. Its energy hasn't been tested against measurement."], "values": {"unscreened_plasma_energy_of_free_electrons_eV": 4.29, "least_unscreened_plasma_energy_over_polarisations_eV": 4.11, "polarisation_of_plasmon_and_onset": "along c", "lowest_plasmon_eV": 16.95, "interband_onset_eV": null, "reflectance_percent": {"450 nm": 49, "550 nm": 56, "633 nm": 56, "650 nm": 57}, "permittivity_at_633_nm": {"ε1": -1.8, "ε2": 21}, "interband_ε2": {"0.5 eV": 57, "0.75 eV": 43, "1 eV": 35, "1.25 eV": 31, "1.5 eV": 28, "2 eV": 20, "3 eV": 12, "5 eV": 9.2}, "plasmonic_quality_−ε1/ε2_at_633_nm": 0.09, "colour_CIELAB": {"L*": 79, "a*": -3, "b*": 7, "C*": 7}, "sunlight_absorbed_by_an_opaque_piece_percent": 41, "daylight_through_a_10_nm_film_percent": 22, "width_of_hyperbolic_range_eV": 0.0, "absorption_of_a_small_sphere_in_water_um2_per_um3": {"400 to 700 nm": 16, "700 to 1350 nm": 4.8}, "mean_interband_ε2_from_800_to_2500_nm": 37}, "structure": {"cell": {"a": 3.812, "c": 10.6}, "sites": [["Zr", "2a", 0, 0, 0], ["Cu", "4d", 0, 0.5, 0.25], ["Ge", "4e", 0, 0, 0.3868]], "relaxed_in": "r²SCAN", "starting_structure": "a calculated one from the Alexandria database"}, "ground_state": {"method": "r²SCAN", "program": "dft", "energy_above_hull_meV_per_atom": 86, "magnetic_order": "none"}, "notes_on_the_results": {"notes": ["The free electrons' plasma energy is 4.29 eV (4.1 across c and 4.6 along c). The plasmon is given for light polarised along c, where the crystal conducts best. That polarisation's ε₁ first rises through zero at 1.48 eV, but with an ε₂ of 24 that is too damped to count as a plasmon. The lowest zero that is sharp, or has little loss, is the plasmon at 16.95 eV.", "For light polarised along c, the ε₂ of the transitions between bands is already over 1 at 0.3 eV, the lowest energy that is looked at, so no onset is given. A clear window, in which it stays under 1 just above the plasmon, is looked for only where the plasmon lies under 5 eV.", "At 633 nm, by axis, ε is −2.8 + 21i across c and 0.17 + 20i along c. Depending on the polarisation, it reflects 57% across c and 53% along c, a contrast of 4 points.", "The absorption of a small sphere of it in water has no strong, clear peak between 0.5 and 5 eV, but rises to 55 μm² per μm³ by 5 eV. The sphere's plasmon needs ε₁ near −3.5 and a small ε₂.", "From 1.95 eV to 2.29 eV, ε₁ is negative for one polarisation and positive for another, and that is the widest of several such stretches. But to count as hyperbolic it has to be larger in size than ε₂ in both, and no such range is 0.05 eV wide. Within that stretch it comes nearest at 2.12 eV, where ε is −2.5 + 21i across c and 2.0 + 20i along c."]}, "run_times": {"this_property": ["r²SCAN single point with independent-particle optics (5 atoms, 800 k-points, 400-point k-mesh for the optics, 69 bands, k·p interpolation between the k-points): 30 s on 4 vCPUs (AMD EPYC)."]}}